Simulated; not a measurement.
{"formula": "CuMg(SO4)2", "space_group": "P2_1/c", "property": "refractive index and optical absorption", "method": {"name": "r²SCAN by independent particles, moved to HSE06's gap, without excitons, local fields, phonons or spin–orbit coupling", "program": "dft", "known_error": "We have no test on magnets, and in our tests on 54 other crystals with direct gaps over 1.2 eV, it missed the refractive index measured below the gap by 3% on average."}, "notes": ["The onsets share the error of HSE06's gap. In our tests on nine magnetic oxides of copper, HSE06's gap was always wider than the measured one, by 1.4 eV on average.", "Coordinates of k are in the reciprocal axes of the conventional cell.", "The remaining notes are on the crystal's structure and ground state.", "r²SCAN can choose the wrong magnetic order, or give one to a crystal that really has none."], "caution": "Some of these results are doubtful; see the notes after them.", "values": {"refractive_index_at_long_wavelengths": 1.66, "electronic_permittivity": 2.75, "refractive_index_at_589_nm": 1.68, "refractive_index_at_589_nm_by_polarisation": {"perpendicular to the bc plane": 1.63, "along b": 1.69, "along c": 1.73}, "birefringence_at_long_wavelengths": 0.078, "birefringence_at_589_nm": 0.096, "abbe_number": 35, "onset_of_direct_absorption_at_1_per_μm_eV": 4.08, "onset_above_band_gap_eV": 0.05, "onset_of_direct_absorption_at_10_per_μm_eV": 4.21, "direct_absorption_at_589_nm_per_μm": 0, "efficiency_of_an_ideal_solar_cell_0.5_μm_thick_by_direct_absorption_percent": 0.0}, "structure": {"cell": {"a": 4.889, "b": 8.413, "c": 7.909, "beta": 121.6}, "sites": [["Cu", "2a", 0, 0, 0], ["Mg", "2d", 0.5, 0, 0.5], ["S", "4e", 0.1845, 0.1826, 0.7261], ["O", "4e", 0.1268, 0.6389, 0.9448], ["O", "4e", 0.191, 0.1376, 0.2441], ["O", "4e", 0.2373, 0.1206, 0.9156], ["O", "4e", 0.4502, 0.1301, 0.7047]], "relaxed_in": "r²SCAN", "starting_structure": "a calculated one from the Open Quantum Materials Database"}, "ground_state": {"method": "r²SCAN", "program": "dft", "energy_above_hull_meV_per_atom": 0, "magnetic_order": "antiferromagnetic"}, "notes_on_the_results": {"notes": ["Every transition is moved up by 2.33 eV, which makes the least direct gap 4.07 eV, as in HSE06. The band gap in HSE06 is 4.04 eV, and without phonons nothing is absorbed between the two.", "The transition across r²SCAN's least direct gap, at the zone-boundary point k = (0.5, 0.5, −0.5), is forbidden or nearly so: its Kane energy 2|p|²/m is under 0.01 eV. No transition at that point up to 3.0 eV higher has a mean Kane energy of 1 eV.", "The polarisations' onsets lie close together: their spread, from where one reaches 1 per μm to where all do, is 0.05 eV.", "Up to 11 eV, the mean ε₂, smoothed, has peaks of 1.8 at 5.0 eV, 0.38 at 6.9 eV and 0.49 at 7.6 eV.", "The shift exceeds the gap that it corrects, so the strength of the absorption near the edge is uncertain. Where that absorption is strong, the index is uncertain too, even at long wavelengths. In a magnet one shift for all transitions is crude, and those within an ion's own shell, which colour many such crystals, are missing.", "The remaining notes are on the crystal's structure and ground state.", "Without a U, the gap in r²SCAN of a compound with moments on an open d shell can be several times too narrow."]}, "run_times": {"this_property": ["HSE06 single point with band energies (24 atoms, 24 k-points, bands at 5 k-points, spin-polarised): 74 s on 16 vCPUs (AMD EPYC).", "r²SCAN single point with independent-particle optics, 2 runs (24 atoms, 144 k-points, spin-polarised): 60 s (1 k-point for the optics, 33 empty bands) and 14 min (64 empty bands) on 16 vCPUs (AMD EPYC).", "Together these used 4.4 vCPU-hours."]}}